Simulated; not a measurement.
{"formula": "HgSe", "space_group": "F-43m", "property": "the elastic constants, and the bulk, shear and Young's moduli", "method": {"name": "small strains, starting from the crystal as relaxed in rVV10", "program": "VASP 6.6.1", "run_in": "rVV10", "as_run": ["VASP strained the relaxed crystal, in rVV10."], "in_general": "The cell is strained slightly along each independent direction, its atoms are relaxed, and the elastic constants are read from the stresses, in the ground state's own method and magnetic order. The moduli are Hill's means for a dense polycrystal at 0 K. They say how a perfect crystal gives at first, and nothing of when it yields or breaks. Our DFT code, VASP or ABINIT gives the forces and stresses, and our own scripts fit the constants to them. Outside our DFT code they also relax the atoms, and they correct VASP's stress for its cutoff."}, "notes": ["VASP strained the relaxed crystal, in rVV10."], "caution": "Some of these results are doubtful; see the notes after them.", "structure": {"cell": {"a": 6.292}, "sites": [["Hg", "4a", 0, 0, 0], ["Se", "4c", 0.25, 0.25, 0.25]], "relaxed_in": "rVV10", "starting_structure": "a measured one from the Crystallography Open Database"}, "values": {"bulk_modulus_in_GPa": 44, "shear_modulus_in_GPa": 11, "Young's_modulus_in_GPa": 30}, "notes_on_the_results": {"notes": ["Elastic constants in GPa (atoms relaxed under strains of about 2%): C₁₁ = 50.7, C₁₂ = 40.2, C₄₄ = 17.1.", "A polycrystal, by Hill's mean: bulk modulus 43.7 GPa, shear modulus 10.7 GPa, Young's modulus 29.6 GPa, Poisson's ratio 0.39. The crystal is so anisotropic that the mean is only a rough guide, since Reuss's and Voigt's bounds put the shear modulus between 9.0 and 12.4 GPa."]}, "run_times": {"this_calculation": ["The learned potential PET-OMat, finite-difference Hessian to precondition DFT's relaxation, 2 runs (2 atoms): 10 s each on 4 vCPUs (AMD EPYC).", "VASP, rVV10 relaxation in a fixed cell for the elastic constants, 2 runs (2 atoms, 18×18×18 k-mesh): 4.8 min (3 steps) and 5.7 min (2 steps) on 16 vCPUs (AMD EPYC).", "Together these used 2.8 vCPU-hours."]}}